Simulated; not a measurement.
{"material": "A free film of non-polar orthorhombic (Pbcn) Hf0.5Zr0.5O2 with (101) faces, 8 layers of cations thick, at its crystal's own lattice, with 2 × (H2O taken up) on each face of the cell", "series": ["A free film of non-polar orthorhombic (Pbcn) Hf0.5Zr0.5O2 with (101) faces, 8 layers of cations thick, at its crystal's own lattice, with both faces ended alike. What changes is the ending.", "A free film of Hf0.5Zr0.5O2 with faces that come from the fluorite cube's {110}, 8 layers of cations thick, at its crystal's own lattice, with 2 × (H2O taken up) on each face of the cell. What changes is the phase and its face.", "A free film of a compound in the phase non-polar orthorhombic (Pbcn) with (101) faces, 8 layers of cations thick, at its crystal's own lattice, with 2 × (H2O taken up) on each face of the cell. What changes is the compound.", "A free film of non-polar orthorhombic (Pbcn) Hf0.5Zr0.5O2 with (101) faces, 8 layers of cations thick, at its crystal's own lattice, with n × (H2O taken up) on each face of the cell. What changes is the number n."], "method": "Plane-wave PAW DFT in VASP 6.6.1, with static nuclei and a 600 eV cutoff, on a neutral periodic film of Hf8Zr8O36H8 with 14 Å of vacuum and a dipole correction. It was cut from the crystal's r²SCAN+rVV10 structure (indexed on a cell of 4.949, 5.694 and 5.209 Å at 90.0°, 90.0° and 90.0°), with a face of 5.694 × 7.185 Å at 90.0°. Hf and Zr fill alternate planes, which cross the film. Energies are on a 2×1 k-mesh that is shifted off Γ. Levels are on a 2×2 one with Γ, which can miss a band's edge, and so are HSE06's energies, as differences from r²SCAN+rVV10's. One-shot HSE06 is HSE06's energy and levels on r²SCAN+rVV10's orbitals, without self-consistency. There is no vibrational energy, substrate or electrode. The learned potential PET-MAD, with an electrostatic term of ours, relaxed 2418 arrangements of a face on 3 cuts of the crystal, with the inside held, and then 96 whole films. It also relaxed 2 starts made from the forms that like films take at another thickness or strain, in a smaller cell or in a like compound, or from its own with Hf and Zr exchanged. With steps from PET-MAD, r²SCAN+rVV10 relaxed 6 structures, and this is the lowest that keeps the phase. The others ended +0.02, +0.04, +0.07, +0.09 and -0.18 eV from it. No larger cell was searched, and no other phase unless this film or a like one fell into it. Every atom was free, with no symmetry. The other functionals' values are single points on that structure and on its crystal's. By our own marks, a film keeps its phase if at most a twentieth of its middle layers' bonds break, as few are new, and as vectors they lie within 0.35 Å of the crystal's on average. A bond that moves by over 1.2 Å counts as broken.", "known_errors": ["r²SCAN+rVV10's adsorption energies of water, with no vibrations, against 10 heats measured on oxides' powders: 39% off on average (our mark is 25%), and 10 are too large in size; the changes between them are 59% off (mark 50%), and 26 of 33 go the right way. This missed our marks.", "r²SCAN+rVV10's adsorption energies of water and ammonia, with no vibrations, against 6 from thermal desorption off single faces of TiO2 and MgO: 24% off on average (our mark is 25%), and 5 are too large in size; the changes between them are 40% off (mark 50%), and 6 of 6 go the right way. This met our marks.", "r²SCAN+rVV10's surface energies with water, against 7 measured on powders: 62% off on average (our mark is 25%), and 0 are too large in size; the changes between them are 92% off (mark 50%), and 13 of 17 go the right way. This missed our marks.", "The crystals' ionisation energies in HSE06, one-shot or self-consistent, against 9 from photoemission on oxides and GaN: 7% off on average (our mark is 10%), and 3 are too large in size; the changes between them are 71% off (mark 50%), and 24 of 27 go the right way. This missed our marks.", "A search with twice the effort, from another seed, found a lower form, by over 0.02 J/m², in 3 of 34 films with an ending or moved ions that keep their phase. The largest gain was 0.09 J/m², or 8% of their mean surface energy.", "The records give the forms so found, but a film with no such start may have missed as much.", "With hydrogen on the faces, the levels depend on which of several nearly tied arrangements is lowest. In 33 of our first 94 watered films with several forms, those within 0.1 eV of each other differed by over 0.5 eV in the vacuum's step, and by up to 1.9 eV, or 30% of an ionisation energy.", "In PBEsol, Quantum ESPRESSO's energies for each area differ from VASP's by 1.1% on average, in 82 of our bare films.", "On average over the 306 of our bare Hf0.5Zr0.5O2 films that had both, one-shot HSE06 differs from self-consistent HSE06 by 0.2% in the energy for each area, +0.05 eV (+0.6%) in the ionisation energy and +0.13 eV (+2.4%) in the gap."], "doubts": ["Some of these results are doubtful; see the notes after them."], "thickness_at_the_crystal's_density_nm": 1.44, "r²SCAN+rVV10_phase": "Of the 66 bonds that its middle has as cut, it has broken 0, and it has made 0 new. As vectors they lie 0.11 Å from the crystal's. The coordination there is 5.8. So it keeps its phase. It is only metastable, as another film that was found lies 0.18 eV a cell (11 meV per cation) lower in r²SCAN+rVV10, at the same lattice. Of the 66 bonds that that one's middle has as cut, it has broken 6, and it has made 13 new. As vectors they lie 0.68 Å from the crystal's. The coordination there is 5.9. So it has left its phase, as it was cut. Of the compound's crystals that we calculated, each turned and strained to fit, the nearest to its middle is tetragonal (P4₂/nmc), with the atoms a root-mean-square 0.30 Å off, and the next is non-polar orthorhombic (Pbcn), at 0.48 Å. That is no close fit.", "energies": {"about": "The film's energy over that of its crystal and the gases, for the area of its two faces, so it's their mean. The cell takes up 4 H2O, as free molecules at 0 K.", "surface_energy_J_per_m2": {"r²SCAN+rVV10": 0.383, "r²SCAN": 0.279, "PBEsol": 0.24, "LDA": 0.168, "one-shot HSE06": 0.308, "spread_as_percent_of_the_main_value": 56}, "the_compound's_usual_phase": "monoclinic (P2₁/c)", "the_film's_energy_over_that_phase's_crystal_and_the_gases_meV_per_cation": {"r²SCAN+rVV10": 254.3, "r²SCAN": 196.5, "PBEsol": 222.7, "LDA": 248.0, "one-shot HSE06": 180.4}, "its_own_crystal's_part_of_that_meV_per_cation": {"r²SCAN+rVV10": 131.9, "r²SCAN": 107.4, "PBEsol": 146.2, "LDA": 194.4, "one-shot HSE06": 82.2}, "coverage": "4.89 × (H2O taken up) per nm²", "energy_of_the_change_from_the_bare_film_eV": {"for": "each (H2O taken up)", "r²SCAN+rVV10": -1.772, "r²SCAN": -1.662, "PBEsol": -1.515, "LDA": -1.826, "one-shot HSE06": -1.551, "methods_agree_on_the_sign": "yes"}}, "r²SCAN+rVV10_stress": {"about": "The film's stress beyond its crystal's, as the mean of its two faces. It's positive where a face would shrink, and x is along the cell's first axis.", "surface_stress_N_per_m": {"xx": 3.05, "yy": 1.0, "xy": -1.12}}, "levels_eV": {"the_top's_vacuum_over_the_bottom's": {"r²SCAN+rVV10": -0.12, "r²SCAN": -0.12, "PBEsol": -0.12, "LDA": -0.12}, "about_the_edges": "Against the vacuum beside each face. The film's own edges are its last filled and first empty levels, wherever in the film they lie. The crystal's edges are those of the bulk, placed by the mean potential at the middle layers' cations, so they leave out surface states and confinement.", "the_film's_own_edges": {"r²SCAN+rVV10": {"top": {"ionisation_energy": 6.87, "electron_affinity": 1.8}, "bottom": {"ionisation_energy": 6.99, "electron_affinity": 1.93}, "gap": 5.06}, "one-shot HSE06": {"top": {"ionisation_energy": 7.64, "electron_affinity": 1.31}, "bottom": {"ionisation_energy": 7.77, "electron_affinity": 1.44}, "gap": 6.33}}, "the_crystal's_edges": {"r²SCAN+rVV10": {"top": {"ionisation_energy": 6.91, "electron_affinity": 1.79}, "bottom": {"ionisation_energy": 7.03, "electron_affinity": 1.91}, "gap": 5.12}, "one-shot HSE06": {"top": {"ionisation_energy": 7.66, "electron_affinity": 1.33}, "bottom": {"ionisation_energy": 7.78, "electron_affinity": 1.45}, "gap": 6.33}}, "change_in_the_crystal's_ionisation_energy_from_the_bare_film_as_the_faces'_mean": {"r²SCAN+rVV10": -0.27, "one-shot HSE06": -0.28, "methods_agree_on_the_sign": "yes"}}, "r²SCAN+rVV10_structure": {"about": "Coordinations are Hoppe's effective ones, with their weighted bond lengths. An anion's charge is Bader's, with its hydrogens'. A face's anions are those down to 1.2 Å under its outer layer of cations.", "space_group_within_0.05_A": "P1", "its_cut_leaves_two_like_faces": true, "the_crystal": {"coordination": 5.8, "bond_A": 2.089, "bader_charge_e": 2.68, "anions": ["8 O on 3 cations at 2.10 Å, -1.34 e"]}, "layers_of_cations_from_the_top": {"coordination": [5.3, 6.0, 5.8, 5.8, 5.8, 5.8, 6.0, 5.3], "bond_A": [2.071, 2.109, 2.09, 2.09, 2.089, 2.09, 2.117, 2.075], "bader_charge_e": [2.65, 2.69, 2.68, 2.68, 2.68, 2.68, 2.7, 2.64]}, "spacings_between_them_A": [1.665, 1.876, 1.758, 1.81, 1.745, 1.903, 1.594], "their_changes_from_the_crystal's_percent": [-7.2, 4.6, -2.0, 0.9, -2.7, 6.1, -11.2], "each_face's_anions_and_any_foreign_ones_inside": {"top": ["2 O on 3 cations at 2.15 Å, -1.33 e", "2 OH on 1 cation at 1.98 Å, -0.67 e", "1 OH on 2 cations at 2.19 Å, -0.70 e", "1 OH on 3 cations at 2.30 Å, -0.70 e"], "bottom": ["2 O on 3 cations at 2.14 Å, -1.32 e", "2 OH on 1 cation at 1.99 Å, -0.66 e", "1 OH on 2 cations at 2.21 Å, -0.71 e", "1 OH on 3 cations at 2.30 Å, -0.69 e"]}, "cell_A": [[5.694, 0.0, 0.0], [0.0, 7.185, 0.0], [0.0, 0.0, 31.9]], "fractional_positions": {"H": "0.6900 0.5420 0.7800; 0.7333 0.8972 0.7595; 0.4366 0.3029 0.7301; 0.3758 0.7699 0.7154; 0.6116 0.5383 0.2805; 0.5553 0.0076 0.2688; 0.2604 0.4026 0.2386; 0.2878 0.7801 0.2200", "O": "0.7157 0.6185 0.7559; 0.7219 0.0220 0.7480; 0.5172 0.3217 0.7039; 0.9969 0.3525 0.6956; 0.4260 0.7306 0.6879; 0.9329 0.8043 0.6846; 0.1288 0.0796 0.6500; 0.6074 0.0939 0.6436; 0.6242 0.4976 0.6359; 0.1190 0.5363 0.6256; 0.9120 0.8298 0.5939; 0.4152 0.8372 0.5877; 0.3916 0.2455 0.5804; 0.8946 0.2708 0.5715; 0.1006 0.5593 0.5368; 0.6021 0.5825 0.5325; 0.6006 0.9871 0.5205; 0.1007 0.0095 0.5167; 0.9102 0.3003 0.4805; 0.4106 0.3155 0.4783; 0.4035 0.7223 0.4649; 0.9044 0.7444 0.4607; 0.1122 0.0311 0.4261; 0.6172 0.0580 0.4164; 0.5929 0.4696 0.4115; 0.0955 0.4801 0.4039; 0.8934 0.7678 0.3698; 0.3859 0.8093 0.3633; 0.4110 0.2221 0.3544; 0.8890 0.2237 0.3511; 0.0676 0.4943 0.3129; 0.5718 0.5780 0.3085; 0.9984 0.9643 0.3026; 0.4808 0.9904 0.2956; 0.2822 0.2806 0.2508; 0.2695 0.6979 0.2434", "Hf": "0.7613 0.5664 0.6951; 0.2014 0.8083 0.6379; 0.6841 0.0474 0.5816; 0.1873 0.2824 0.5286; 0.6922 0.5218 0.4721; 0.1844 0.7538 0.4150; 0.6862 0.9910 0.3532; 0.1760 0.2128 0.3077", "Zr": "0.8317 0.0962 0.6916; 0.3186 0.3161 0.6445; 0.8147 0.5511 0.5831; 0.3092 0.7848 0.5259; 0.8118 0.0249 0.4690; 0.3132 0.2599 0.4167; 0.7885 0.4930 0.3591; 0.2253 0.7422 0.3048"}}, "notes_on_the_results": {"doubts": ["The bare film that its change counts from is only metastable, 0.20 J/m² over one that has left the phase, in r²SCAN+rVV10.", "No barrier towards the lower film was calculated, so this one may only rest on a shoulder on the way there."]}, "run_times": ["a crystal's r²SCAN+rVV10 relaxation in VASP, with steps from PET-MAD, 5 runs (12 to 24 atoms): 246 to 776 s each on 16 vCPUs (AMD EPYC, Intel Xeon).", "a search of the faces with the learned potential PET-MAD, 10 runs (48 to 60 atoms): 217 to 836 s each on 16 vCPUs (AMD EPYC, Intel Xeon).", "a film's r²SCAN+rVV10 relaxation in VASP, with steps from PET-MAD, 13 runs (48 to 60 atoms): 443 to 2,214 s each on 16 vCPUs (AMD EPYC, Intel Xeon).", "relaxations with the learned potential PET-MAD, 6 runs (48 to 60 atoms): 41 to 67 s each on 8 vCPUs (AMD EPYC, Intel Xeon).", "a film's single points in VASP, in r²SCAN+rVV10, r²SCAN, PBEsol and the LDA, with Bader's charges by critic2, 2 runs (48 to 60 atoms): 845 to 978 s each on 16 vCPUs (Intel Xeon).", "a film's one-shot HSE06 single point in VASP, after one in r²SCAN+rVV10, 2 runs (48 to 60 atoms): 924 to 1,093 s each on 16 vCPUs (AMD EPYC).", "a crystal's single points in VASP, in r²SCAN+rVV10, r²SCAN, PBEsol and the LDA, with Bader's charges by critic2 (12 atoms): 194 s on 8 vCPUs (Intel Xeon).", "a crystal's one-shot HSE06 single point in VASP, after one in r²SCAN+rVV10, 3 runs (12 atoms): 189 to 210 s each on 8 vCPUs (AMD EPYC, Intel Xeon).", "a crystal's single points in VASP, in r²SCAN+rVV10, r²SCAN, PBEsol and the LDA, with Bader's charges by critic2, 2 runs (12 atoms): 199 to 322 s each on 16 vCPUs (AMD EPYC, Intel Xeon).", "a film's HSE06 single point in VASP, after one in r²SCAN+rVV10 (48 atoms): 4,592 s on 32 vCPUs (AMD EPYC).", "a crystal's HSE06 single point in VASP, after one in r²SCAN+rVV10 (12 atoms): 1,028 s on 32 vCPUs (AMD EPYC).", "a molecule's r²SCAN+rVV10 relaxation in VASP, and its single points in the other functionals (3 atoms): 457 s on 16 vCPUs (AMD EPYC)."]}